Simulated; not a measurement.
{"formula": "Cs2SnI6", "space_group": "Fm-3m", "property": "relaxed structure and ground state", "method": {"name": "rVV10", "program": "VASP 6.6.1", "in_general": "The crystal is relaxed with density functional theory in VASP, a plane-wave PAW code, using rVV10, a nonlocal van der Waals functional, with spin. DFT starts from a learned potential's guess (PET-MAD or PET-OMat) where that lies near the starting structure, and from the starting structure too where the guess goes far. A few collinear magnetic orders are tried wherever a moment survives, and the relaxation keeps the starting symmetry unless such an order lowers it. All this is at 0 K, for perfectly ordered crystals, without zero-point energy, spin–orbit coupling or a Hubbard U. VASP gives the energies, forces and stresses, and our own optimiser moves the atoms and the cell, with the stress corrected for the finite cutoff."}, "values": {"volume_Å3_per_atom": 44.0, "density_g_per_cm3": 4.8, "formation_energy_eV_per_atom": -0.93, "band_gap_eV": 0.0, "magnetic_order": "none"}, "structure": {"cell": {"a": 11.657}, "sites": [["Cs", "8c", 0.25, 0.25, 0.25], ["Sn", "4a", 0, 0, 0], ["I", "24e", 0.252, 0, 0]], "relaxed_in": "rVV10", "starting_structure": "a measured one from the Crystallography Open Database", "before_relaxation": {"space_group": "Fm-3m", "cell": {"a": 11.628}, "sites": [["Cs", "8c", 0.25, 0.25, 0.25], ["Sn", "4a", 0, 0, 0], ["I", "24e", 0.2454, 0, 0]]}}, "measured": ["Measured at an unlisted temperature: a = 11.628 Å (Stoumpos et al., Inorganic Chemistry, 2013; COD 4335642). The relaxed volume is 0.8% larger. In the measured cell, the relaxed fractional coordinates put every atom within 0.08 Å of its measured place."], "notes_on_the_results": {"notes": ["Relaxed Cs₂SnI₆: space group Fm-3m, 9 atoms in the primitive cell, 44.00 Å³ per atom, 4.80 g/cm³", "Neighbours: Cs has 12 I at 4.12 Å [CsI₁₂ cuboctahedron]. Sn has 6 I at 2.94 Å [SnI₆ octahedron]. I has 1 Sn at 2.94 Å and 4 Cs at 4.12 Å.", "Formation energy: −0.930 eV per atom, from bcc Cs (space group Im-3m), grey Sn (space group Fd-3m) and solid I₂ (space group Cmce).", "Magnetism: no moments survive from a start with parallel spins.", "Band gap (rVV10): none, as the valence and conduction bands overlap, by at least 0.03 eV. The density of states at the Fermi level, averaged over about 0.1 eV, is 0.16 per eV per atom."]}, "run_times": {"this_calculation": ["VASP, rVV10 single point (9 atoms, 16 k-points, spin-polarised, light settings): 35 s on 16 vCPUs (AMD EPYC).", "The learned potential PET-OMat, finite-difference Hessian to precondition DFT's relaxation, 2 runs (9 atoms): 10 to 11 s each on 4 vCPUs (Intel Xeon).", "VASP, rVV10 relaxation, 2 runs (9 atoms): 2.5 min (5×5×5 k-mesh, 3 steps) and 4.2 min (4×4×4 k-mesh, 5 steps) on 16 vCPUs (AMD EPYC).", "VASP, rVV10 single point with band energies (9 atoms, 5×5×5 k-mesh, bands at 97 k-points): 2.5 min on 16 vCPUs (Intel Xeon).", "Together these used 2.7 vCPU-hours."]}}